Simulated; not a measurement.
{"formula": "Ba3ZrSn2O9", "space_group": "P-3m1", "property": "electric field gradients and quadrupole couplings", "method": {"name": "r²SCAN", "program": "dft", "known_error": "In our tests on 74 crystals, 83 quadrupole couplings of various elements lay typically 10% from the measured ones, and within 25% four times in five, though small ones can be far off."}, "notes": ["The gradients are for atoms at rest. Vzz is the tensor's principal value of largest size. A coupling is the size of eQVzz/h, for the isotope's tabulated quadrupole moment Q (Stone, IAEA, INDC(NDS)-0833, 2021). A site's number counts its element's sites in the structure's order.", "Spin–orbit coupling is left out, which can move the gradients at and beside Sn. In our tests it moved some heavy elements' by next to nothing, and Bi's in Bi₂Se₃ by over half.", "The remaining notes are on the crystal's structure and ground state.", "The gap in r²SCAN is typically 20 to 30% too narrow, by our tests."], "values": {"sites": {"Ba1": {"Vzz_1e21_V_per_m2": 0.56, "asymmetry": 0.0, "isotope": "137Ba", "quadrupole_coupling_size_MHz": 3.22, "highest_NQR_line_MHz": 1.61}, "Ba2": {"Vzz_1e21_V_per_m2": -0.25, "asymmetry": 0.0, "isotope": "137Ba", "quadrupole_coupling_size_MHz": 1.45, "highest_NQR_line_MHz": 0.724}, "Zr": {"Vzz_1e21_V_per_m2": -0.021, "asymmetry": 0.0, "isotope": "91Zr", "quadrupole_coupling_size_MHz": 0.087, "highest_NQR_line_MHz": 0.026}, "Sn": {"Vzz_1e21_V_per_m2": 0.23, "asymmetry": 0.0}, "O1": {"Vzz_1e21_V_per_m2": 10.2, "asymmetry": 0.01, "Vzz_axis": "towards a neighbouring Sn", "isotope": "17O", "quadrupole_coupling_size_MHz": 6.31, "highest_NQR_line_MHz": 1.89}, "O2": {"Vzz_1e21_V_per_m2": 5.08, "asymmetry": 0.0, "Vzz_axis": "along its bonds to Sn and Zr", "isotope": "17O", "quadrupole_coupling_size_MHz": 3.15, "highest_NQR_line_MHz": 0.944}}}, "structure": {"cell": {"a": 5.875, "c": 7.197}, "sites": [["Ba", "1a", 0, 0, 0], ["Ba", "2d", "1/3", "2/3", 0.3302], ["Zr", "1b", 0, 0, 0.5], ["Sn", "2d", "1/3", "2/3", 0.8339], ["O", "3e", 0.5, 0, 0], ["O", "6i", 0.1677, 0.8323, 0.6683]], "relaxed_in": "r²SCAN", "starting_structure": "a calculated one from the Alexandria database"}, "ground_state": {"method": "r²SCAN", "program": "dft", "energy_above_hull_meV_per_atom": 0, "magnetic_order": "none"}, "notes_on_the_results": {"notes": ["By Löwdin's projections, O1's p orbital along the axis of Vzz holds 1.52 electrons, and the two across it 1.78 each on average; O2's p orbital along the axis of Vzz holds 1.58 electrons, and the two across it 1.72 each on average. These counts move charge from anions to cations, so they compare only between sites with like neighbours, and to about 0.03 electron. In our tests such counts followed large changes of a gradient, but not always those of about 10%."]}, "run_times": {"this_property": ["r²SCAN single point with electric field gradients (15 atoms, 243 k-points): 13 s on 4 vCPUs (AMD EPYC).", "r²SCAN single point (15 atoms, 243 k-points): 17 s on 4 vCPUs (AMD EPYC).", "Together these used 2.0 vCPU-minutes."]}}